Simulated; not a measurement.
{"material": "amorphous Ga₆₃Al₂₂Zn₁₅ oxide", "family": "amorphous oxide semiconductors", "design": {"base": "Ga", "second": "Zn", "second_percent": 15, "third": "Al", "third_percent": 22, "fourth": null, "fourth_percent": 0}, "nominal_atomic_percent": {"Al": 9.07, "Ga": 25.98, "O": 58.76, "Zn": 6.19}, "method": "One cell of this glass, which learned potentials quenched from the melt and DFT then relaxed. One cell's values scatter about the glass's. Springs kept the hot anions from pairing. So fast a quench leaves more disorder than a real glass has, and the composition may really crystallise or unmix. VASP then calculated the cells in r²SCAN+rVV10 at one k-point, without spin. A cell counts as relaxed if no force is over 0.15 eV/Å. A learned potential proposes how the ions follow a strain or a field, and directions in which it slides are pinned. That can leave one cell's modulus a fifth too high. The moduli are Voigt's averages, an upper bound. Neighbours are counted within 1.32 times the cation's usual distance to its three nearest anions, and their means are over the cations. The mean bond length averages each kind of bond's median. The formation energy is from the elements' crystals and molecules, whose runs had their own cutoff and k-meshes, with no correction. The electrons' responses are plain r²SCAN's. The spectrum is of independent electrons on a finer mesh, with the empty bands raised by HSE06's shift. Tauc's line is fitted where α is 30,000 to 200,000 per cm, and no gap is given where it ends well below the cells' lowest transitions. The index is at 633 nm, from ε∞ in a finite field, with that spectrum's dispersion.", "check_against_measurements": {"summary": "Against measurements on dense films and bulk glasses of oxides and oxynitrides, this method's mean error, and its root-mean-square error in a change, were: density 1% low and 5% (45 cases); Young's modulus 18% low and 21% (29 cases); index 1% high and 3% (34 cases); dielectric constant κ 3% low and 37% (76 cases); Tauc gap 13% low and 23% (31 cases, and 1 with no value). Over amorphous materials of all sorts, they were 1% high and 2% for 50 bond lengths, and 1% high and 13% for 53 coordination numbers. No formation energy or thermal conductivity was compared.", "properties": {"density": {"bar": "met", "least_change_taken_as_resolved": "12%"}, "Young's modulus": {"bar": "missed, with an error in a change of 21% (23% among films), against a bar of 11% and 64% for predicting no change", "least_change_taken_as_resolved": "26%"}, "refractive index": {"bar": "missed, with an error in a change of 4.1% among films, against a bar of 3.5% and 19% for predicting no change", "least_change_taken_as_resolved": "7%"}, "dielectric constant κ": {"bar": "missed, with an error in a change of 37% (45% among films), against a bar of 15% and 90% for predicting no change", "least_change_taken_as_resolved": "57%"}, "mean bond length": {"bar": "missed, with an error in a change of 2.7% among films, against a bar of 2% and 22% for predicting no change", "least_change_taken_as_resolved": "4%"}, "mean coordination number": {"bar": "missed, with an error in a change of 13% (15% among films), against a bar of 10% and 69% for predicting no change", "least_change_taken_as_resolved": "17%"}}}, "atoms_in_the_cell": {"Al": 9, "Ga": 27, "O": 60, "Zn": 6}, "density_g_per_cm3": 4.718, "youngs_modulus_gpa": 112.805, "mean_coordination": 4.381, "mean_bond_length_angstrom": 1.877, "formation_energy_ev_per_atom": -2.219, "static_dielectric_constant": 11.129, "refractive_index": 1.829, "bulk_modulus_gpa": 92.022, "shear_modulus_gpa": 43.531, "electronic_dielectric_constant": 3.258, "hse06_gap_between_levels_at_gamma_ev": 3.711, "failures": [], "structure_from_the_learned_potential": {"cubic_cell_side_angstrom": 10.722, "positions_angstrom": {"Al": [[2.107, 3.394, 2.075], [3.645, 6.543, 8.654], [8.053, 10.33, 4.14], [7.598, 0.538, 1.075], [7.434, 3.39, 0.534], [6.419, 2.528, 8.24], [8.279, 10.551, 6.761], [0.4, 10.25, 4.882], [6.259, 7.524, 3.864]], "Ga": [[1.189, 7.391, 5.632], [9.945, 1.632, 2.259], [7.721, 8.274, 1.649], [4.19, 0.609, 9.016], [4.846, 9.501, 1.893], [3.388, 6.945, 2.709], [8.519, 5.448, 8.914], [5.35, 1.103, 5.502], [1.026, 10.549, 9.232], [1.721, 2.675, 9.583], [4.381, 3.676, 10.424], [0.433, 7.436, 8.879], [9.113, 1.518, 9.638], [3.852, 3.807, 7.214], [8.712, 4.265, 3.461], [2.819, 8.672, 0.118], [2.681, 0.78, 6.378], [9.629, 6.03, 0.855], [8.664, 8.903, 9.345], [6.927, 4.734, 6.106], [5.587, 8.398, 10.055], [4.35, 5.99, 5.415], [0.576, 2.7, 4.657], [4.942, 1.801, 2.243], [9.181, 2.92, 7.085], [1.938, 5.497, 0.238], [5.997, 5.147, 2.122]], "O": [[3.823, 3.158, 1.668], [4.778, 5.815, 3.368], [0.762, 6.605, 7.217], [3.451, 5.718, 7.12], [10.006, 5.009, 2.339], [6.589, 9.818, 1.47], [9.421, 10.23, 5.358], [2.079, 3.547, 8.009], [6.322, 1.774, 0.956], [4.711, 8.439, 3.401], [7.598, 2.687, 9.518], [3.835, 0.246, 2.141], [5.147, 4.394, 5.802], [6.842, 6.786, 2.316], [0.199, 7.096, 4.153], [1.54, 9.193, 5.704], [2.189, 8.144, 1.888], [3.464, 5.326, 9.97], [9.724, 4.132, 8.392], [10.573, 9.244, 8.801], [5.788, 7.218, 5.546], [5.87, 4.452, 0.411], [5.652, 0.976, 7.964], [9.631, 2.628, 3.786], [4.472, 7.906, 0.822], [1.149, 1.081, 5.369], [1.463, 3.712, 0.361], [2.37, 7.673, 9.294], [8.483, 10.598, 10.315], [7.549, 8.733, 3.677], [3.848, 2.198, 6.259], [0.433, 6.335, 10.486], [2.334, 5.474, 2.031], [3.454, 2.046, 9.982], [7.352, 3.027, 6.773], [2.899, 6.999, 4.737], [7.271, 5.754, 7.615], [8.917, 2.13, 0.792], [1.055, 1.869, 2.181], [9.031, 1.145, 7.697], [7.339, 3.883, 2.322], [5.101, 3.634, 8.603], [4.068, 10.472, 5.713], [7.98, 5.254, 4.758], [9.294, 7.126, 8.977], [7.764, 9.179, 7.717], [9.489, 7.819, 1.41], [8.386, 4.998, 10.711], [0.286, 1.507, 9.506], [4.419, 9.863, 10.079], [7.323, 8.091, 10.443], [0.481, 10.125, 3.151], [8.577, 0.353, 2.611], [7.056, 0.219, 5.529], [10.521, 3.578, 6.039], [5.681, 1.746, 3.86], [1.736, 3.807, 3.823], [1.699, 10.117, 0.144], [5.115, 7.484, 8.559], [2.492, 0.266, 8.144]], "Zn": [[0.817, 5.481, 3.434], [0.287, 8.293, 2.555], [6.665, 7.59, 7.279], [0.656, 4.693, 7.405], [1.891, 0.121, 1.975], [3.536, 8.902, 4.942]]}}, "structure_relaxed_by_dft": {"cubic_cell_side_angstrom": 10.697, "positions_angstrom": {"Al": [[2.124, 3.462, 2.097], [3.622, 6.532, 8.605], [7.991, 10.284, 4.147], [7.58, 0.533, 1.068], [7.444, 3.363, 0.537], [6.424, 2.5, 8.226], [8.263, 10.512, 6.756], [0.368, 10.279, 4.843], [6.256, 7.443, 3.857]], "Ga": [[1.176, 7.424, 5.598], [9.96, 1.502, 2.309], [7.696, 8.249, 1.661], [4.183, 0.593, 9.035], [4.825, 9.489, 1.876], [3.419, 6.963, 2.659], [8.497, 5.401, 8.906], [5.339, 1.092, 5.489], [1.012, 10.524, 9.196], [1.717, 2.686, 9.574], [4.395, 3.671, 10.385], [0.416, 7.421, 8.849], [9.107, 1.509, 9.629], [3.843, 3.775, 7.184], [8.692, 4.212, 3.461], [2.781, 8.659, 0.125], [2.666, 0.724, 6.356], [9.61, 6.022, 0.877], [8.624, 8.861, 9.332], [6.903, 4.708, 6.09], [5.554, 8.333, 10.056], [4.317, 5.943, 5.371], [0.599, 2.731, 4.622], [4.95, 1.824, 2.233], [9.191, 2.906, 7.062], [1.943, 5.502, 0.214], [5.982, 5.097, 2.115]], "O": [[3.846, 3.212, 1.688], [4.783, 5.803, 3.372], [0.758, 6.618, 7.177], [3.422, 5.694, 7.081], [9.994, 5.002, 2.367], [6.562, 9.785, 1.439], [9.381, 10.191, 5.341], [2.075, 3.518, 7.974], [6.298, 1.763, 0.913], [4.727, 8.407, 3.378], [7.608, 2.69, 9.496], [3.831, 0.272, 2.151], [5.124, 4.344, 5.77], [6.842, 6.733, 2.3], [0.159, 7.176, 4.118], [1.54, 9.236, 5.637], [2.178, 8.211, 1.928], [3.468, 5.316, 9.919], [9.738, 4.106, 8.387], [10.529, 9.225, 8.752], [5.752, 7.184, 5.538], [5.892, 4.442, 0.384], [5.661, 0.942, 8.005], [9.605, 2.574, 3.795], [4.423, 7.822, 0.847], [1.135, 1.108, 5.364], [1.463, 3.722, 0.379], [2.355, 7.662, 9.262], [8.462, 10.549, 10.291], [7.522, 8.679, 3.68], [3.84, 2.155, 6.236], [0.435, 6.359, 10.483], [2.332, 5.509, 2.018], [3.444, 2.036, 9.992], [7.346, 2.997, 6.754], [2.868, 6.99, 4.705], [7.24, 5.722, 7.608], [8.91, 2.064, 0.825], [1.098, 1.936, 2.248], [9.029, 1.127, 7.678], [7.317, 3.819, 2.323], [5.102, 3.605, 8.566], [4.08, 10.409, 5.712], [7.906, 5.257, 4.705], [9.26, 7.089, 8.963], [7.737, 9.138, 7.695], [9.472, 7.832, 1.387], [8.399, 4.951, 0.015], [0.293, 1.51, 9.485], [4.385, 9.816, 10.124], [7.292, 8.022, 10.426], [0.38, 10.25, 3.087], [8.492, 0.319, 2.623], [7.026, 0.195, 5.542], [10.486, 3.634, 5.987], [5.716, 1.704, 3.839], [1.765, 3.889, 3.849], [1.654, 10.11, 0.154], [5.081, 7.481, 8.522], [2.504, 0.229, 8.135]], "Zn": [[0.817, 5.549, 3.438], [0.271, 8.36, 2.516], [6.641, 7.566, 7.254], [0.676, 4.704, 7.367], [1.913, 0.191, 1.945], [3.574, 8.853, 4.915]]}}, "run_times": ["melt and quench on the learned potential PET-MAD-S 1.6 (with VASP's single points, to correct its pressure), 6 runs (97 to 102 atoms): 2,167 to 5,171 s each on 16 vCPUs (AMD EPYC, Intel Xeon).", "r²SCAN+rVV10 relaxation in VASP, 6 runs (97 to 102 atoms): 593 to 1,392 s each on 16 vCPUs (AMD EPYC, Intel Xeon).", "r²SCAN response to a field in VASP, 4 runs (97 to 102 atoms): 2,053 to 2,531 s each on 16 vCPUs (AMD EPYC).", "r²SCAN+rVV10 force constants in VASP, 4 runs (97 to 102 atoms): 928 to 1,431 s each on 16 vCPUs (AMD EPYC, Intel Xeon).", "r²SCAN+rVV10 elastic constants in VASP, 6 runs (97 to 102 atoms): 1,405 to 2,162 s each on 16 vCPUs (AMD EPYC, Intel Xeon).", "HSE06 levels in VASP, 4 runs (97 to 102 atoms): 212 to 717 s each on 16 vCPUs (AMD EPYC).", "r²SCAN optical spectrum in VASP, 4 runs (97 to 102 atoms): 1,361 to 2,135 s each on 16 vCPUs (AMD EPYC, Intel Xeon)."]}